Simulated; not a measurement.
{"step": "Rh(cod)(Cp)* → Rh(cyclo[CH2CH2CHCHCH2CHCHCH])(Cp)* + H*", "covered_by": "CO*, 13 in the cell, or 7.3 a nm²", "abbreviations": {"cod": "1,5-cyclooctadiene, C8H12", "Cp": "cyclopentadienyl, C5H5"}, "face": "Rh(211)", "about": "Part of a network of reactions for the thermal atomic layer deposition of Rh on itself. The slab was cut from the crystal at rev-vdW-DF2's lattice (a = 3.811 Å), and is 8.4 Å thick, with its lowest 50% of atoms held. It has (111) terraces three atoms wide, between (100) steps. In rev-vdW-DF2's tests of this slab with Cl, CO and an adatom, a finer k-mesh than the energies' moved an energy of adsorption by up to 0.02 eV (1.3%), a wider cell (where the site was the same) by 0.006 eV (0.4%), and more held layers by 0.03 eV (1.7%), where the percentages are of those energies' mean size. The clean slab has no moment in rev-vdW-DF2, but r²SCAN+rVV10 has a magnetic state that is 2 meV an atom lower, which isn't used.", "method": "Plane-wave PAW DFT in our DFT code. rev-vdW-DF2 made the structures and vibrations, from starts that learned potentials proposed, and r²SCAN+rVV10, optB88-vdW and RPBE are single points on those structures. optB88-vdW is close kin to rev-vdW-DF2, so their agreement shows little. RPBE has no dispersion, so it binds large fragments too weakly, to the slab and to each other. A star marks what is adsorbed. Energies are electronic, with no zero-point energy unless they say so. PET-MAD ran with D3 dispersion. The slab is Rh120, with its lowest 60 atoms held, in a cell of 1.78 nm² by 27.5 Å, with a dipole correction. Its k-mesh is 2×2 shifted for structures and 2×2 shifted for energies, which are extrapolated from a Gaussian smearing of 0.2 eV. Each energy had a search for lower electronic states. rev-vdW-DF2's also tested for a magnet, and the other methods have spin only where it found one. In a bond or a structure the slab's atoms are marked (s) and the layer's (l), and z is from the slab's highest atom under the layer alone. Atoms count as bonded within 1.22 times the sum of their covalent radii plus 0.1 Å, and hollows of different stacking aren't told apart. Wavenumbers are with the slab held still, so by the reduced mass the stretch of a bond to one of its atoms is too low, by up to about half where that atom is much the lighter. The layer is held still too, so the stretch of a heavy atom's bond to one of its light atoms can be several times too low. The layer's copies are spectators, and whatever the equation names is added to them. Every structure has that same count, which stay whole on the slab but are arranged anew, and its energy is taken against the layer alone, as its own search arranged it, which needn't be the lowest way. What is added can squeeze the spectators into the rest of a small cell, which can cost more than on a wide face at this coverage. Only a metal atom that is added, bare or in a complex, may bond to spectators, and not if one of its ligands is their like. Any other bond to one counts as another species, and so as another step. Whether such a layer would form, or last at a process's temperature, isn't tested here. Each reactant and product is at its lowest found, in a cell of its own with the whole layer. But Rh(cod)(Cp)* was sought by landing the free molecule, so a lower form may lie behind a barrier. A path may pass through such a form, and the values still count from the given one.", "the_layer_alone_in_rev-vdW-DF2": {"copies_by_their_bonds": {"C to 2 Rh": 9, "C to 3 Rh": 4}}, "search": "The learned potential PET-MAD began 18 scans and 40 guesses with the bonds half made, tried tops in 80 further arrangements of the spectators, and refined the lowest. Another search began from a low pose of Rh(cod)(Cp)* that DFT had relaxed. DFT tried only the lowest few paths, and a lower one may exist. Moves between sites, of the spectators too, are taken to be faster than the step.", "known_errors": ["Against 15 barriers of small molecules on Ru, Rh, Ir and NiAl, derived from measurements (three are those of functionals that match molecular beams, one of them RPBE), the mean absolute error was 0.41 eV (46% of the mean size) in rev-vdW-DF2, 0.50 (55%) in r²SCAN+rVV10, 0.35 (39%) in optB88-vdW and 0.16 (18%) in RPBE. On average rev-vdW-DF2 put the 7 from the gas 0.56 eV (77%) too low, the 5 splittings on the surface 0.29 eV (31%) too low and the 3 recombinations 0.28 eV (22%) too high. In rev-vdW-DF2, 29 differences between them of over 0.2 eV (0.87 on average) were 58% off, and 86% had the right sign. So rev-vdW-DF2 missed our pass mark (0.2 eV and 25%, with differences under 50% off and 85% right in sign). RPBE met it. Trends between faces are barely tested. No measured case had a halogen, a precursor or a large ligand, or was on Mo or a silicide.", "In all 26 whole reactions that were checked against tabulated enthalpies (of metal halides, carbonyls and RuO₄), all four methods put the way from the gaseous precursor to the film too far uphill, by a mean 1.6 to 1.9 eV a molecule (47% to 57% of the mean size). Their spread doesn't show this error, and how it's shared among the steps is unknown.", "That check is of clean faces. Among spectators only two values were checked, water's binding among O on Ru and CO's barrier to burning among O on Rh (with 0.44 of a layer, against the measured 0.5), and the mean absolute error was 0.18 eV (20% of the mean size) in rev-vdW-DF2, 0.33 (37%) in r²SCAN+rVV10, 0.18 (21%) in optB88-vdW and 0.27 (30%) in RPBE. These are too few for a pass.", "A lower arrangement may exist. A fragment that is no step's reactant has seldom had such a start.", "Of 161 random states and tops on covered faces, a search twice as long from another seed found one lower by over 0.1 eV for 29 (18%), by 1.12 eV at most, and only a higher one for 25. It found one for 1 of the 2 that had none.", "In 14 random cases with no spin in the narrower cells, VASP's r²SCAN+rVV10 gave the saddles' heights over their two ends within 0.008 eV of this program's on average (1.0% of their mean size), and 0.04 eV at worst."], "outcome": "The top is a saddle that was converged on DFT's forces, with a negative curvature along its mode. DFT relaxations from its two sides gave the structures before and after it. Those could stop at 0.05 eV/Å, so either may be a shelf and no true minimum.", "top_above_the_reactants_eV": {"covered": {"rev-vdW-DF2": 0.68, "r²SCAN+rVV10": 0.74, "optB88-vdW": 0.73, "RPBE": 0.81, "range": "0.13 eV, 18% of their mean size (0.06 eV without RPBE)"}, "clean": {"rev-vdW-DF2": 0.43, "r²SCAN+rVV10": 0.44, "optB88-vdW": 0.51, "RPBE": 0.53}}, "top_above_the_free_molecule_eV": {"covered": {"rev-vdW-DF2": -1.4, "r²SCAN+rVV10": -1.95, "optB88-vdW": -1.33, "RPBE": 2.93, "range": "4.88 eV, 257% of their mean size (0.62 eV without RPBE)", "signs": "differ, but only by RPBE's"}, "clean": {"rev-vdW-DF2": -2.74, "r²SCAN+rVV10": -3.32, "optB88-vdW": -2.55, "RPBE": 0.71}}, "rise_of_the_top_from_the_clean_face_eV": {"rev-vdW-DF2": 1.34, "r²SCAN+rVV10": 1.38, "optB88-vdW": 1.23, "RPBE": 2.22, "range": "0.99 eV, 64% of their mean size (0.15 eV without RPBE)", "signs": "agree"}, "entrance": "PET-MAD pressed the molecule through the layer onto the slab and lifted it off in several ways, and DFT relaxed only the highest point of the lowest one or two, with the height of its centre held and springs that keep its bonds from stretching far, which can raise it. A point whose layer then moved by over 0.8 Å is passed over, so the easiest way in may be lower. It lay 2.1 Å from the slab, and at -0.38 eV against the free molecule in rev-vdW-DF2. So no clear barrier over the gas was seen, but the potential may hide one further in. The layer moved by up to 0.6 Å in that relaxation, so a point further in may lie higher.", "rates": {"about": "By transition-state theory, at kT/h over the highest in free energy of the top and the two sides, with no tunnelling, diffusion or count of equivalent paths. Where two fragments meet, a constant is per site, and is to be multiplied by both coverages. The adsorbate's atoms vibrate harmonically on a rigid slab, with imaginary modes and those under 50 cm⁻¹ raised to that, which understates the entropy of what is loosely bound. They leave out the layer's own vibrations and the entropy of its arrangements. The products apart have no energy here, so no rise to them is counted.", "°C": [200, 300, 400], "forward": {"rev-vdW-DF2_zero_point_change_to_the_top_eV": -0.18, "rev-vdW-DF2_prefactor_over_the_top_at_300_°C_per_s": "3.8e+12", "log10_rate_constant_per_s": {"rev-vdW-DF2": [7.2, 8.2, 8.9], "r²SCAN+rVV10": [6.5, 7.6, 8.4], "optB88-vdW": [6.6, 7.7, 8.5], "RPBE": [5.7, 7.0, 7.9], "range": [1.5, 1.2, 1.0], "range_without_RPBE": [0.7, 0.6, 0.5]}}, "from_the_gas": {"about": "Of an ideal gas that is trapped at every collision, and then either leaves or takes this step, on 15 sites a nm². It assumes a free way to where the path begins, which may be a ready hole in the layer, so the real chance may be orders of magnitude lower.", "collisions_per_site_and_s_at_10_Pa": [4900.0, 4400.0, 4100.0], "log10_chance_per_collision_if_the_way_in_is_free": {"rev-vdW-DF2": [0.0, 0.0, 0.0], "r²SCAN+rVV10": [0.0, 0.0, 0.0], "optB88-vdW": [0.0, 0.0, 0.0], "RPBE": [-36.5, -31.2, -27.4], "range": [36.5, 31.2, 27.4], "range_without_RPBE": [0.0, 0.0, 0.0]}}}, "in_rev-vdW-DF2": {"apart": {"Rh(cod)(Cp)*": "Rh to 3 Rh; C to 1 Rh (×4)"}, "along_the_path": {"before": {"eV_against_the_top_on_the_structures_mesh": -0.69, "parting_C19–H20_Å": 1.11, "bonded": "Rh to 3 Rh; C to 1 Rh (×4)"}, "top": {"eV_against_the_top_on_the_structures_mesh": 0.0, "parting_C19–H20_Å": 1.66, "bonded": "Rh to 3 Rh; C to 1 Rh (×5); H to 2 Rh"}, "after": {"eV_against_the_top_on_the_structures_mesh": -0.16, "parting_C19–H20_Å": 2.67, "bonded": "Rh to 3 Rh; C to 1 Rh (×5); H to 3 Rh"}}, "at_the_top": {"bonds_to_the_slab_Å": {"Rh1–Rh(s)": [2.66, 2.67, 3.02], "C19–Rh(s)": [2.39], "H20–Rh(s)": [1.73, 1.81], "C22–Rh(s)": [2.22], "C24–Rh(s)": [2.14], "C26–Rh(s)": [2.39], "C30–Rh(s)": [2.22]}, "own_bonds_Å": {"Rh1–C2": 2.17, "Rh1–C4": 2.22, "C2–C4": 1.41, "C4–C6": 1.5, "C6–C9": 1.53, "Rh1–C12": 2.26, "C9–C12": 1.51, "Rh1–C14": 2.2, "C12–C14": 1.4, "C14–C16": 1.5, "C2–C19": 1.51, "C16–C19": 1.53, "C22–C24": 1.47, "Rh1–C26": 2.48, "C24–C26": 1.45, "Rh1–C28": 2.18, "C26–C28": 1.45, "C22–C30": 1.43, "C28–C30": 1.47}, "bader_charge_e": 0.56, "bader_charges_e": {"Rh1": 0.35, "C2": -0.1, "C4": -0.07, "C6": 0.06, "C9": 0.05, "C12": -0.07, "C14": -0.07, "C16": 0.03, "C19": -0.1, "C22": -0.08, "C24": -0.08, "C26": -0.11, "C28": -0.07, "C30": -0.06}, "work_function_eV": {"the_layer_alone": 6.81, "with_it": 5.52}, "wavenumbers_cm-1": "424i 51 84 98 107 121 142 159 167 170 189 238 252 291 299 316 330 356 362 395 446 473 548 558 573 594 664 693 716 752 758 761 785 797 806 812 821 838 855 865 892 904 922 935 951 953 973 976 984 1002 1014 1037 1045 1050 1088 1150 1165 1183 1203 1232 1233 1262 1277 1280 1288 1289 1324 1342 1350 1352 1372 1385 1393 1422 1446 1453 1462 2814 2860 2918 2945 2949 2961 2992 2997 3016 3062 3067 3097 3098 3111 3119 3130", "to_the_nearest_spectators_Å": ["H5–O(l) 2.09", "H25–O(l) 2.33", "H17–O(l) 2.37"], "structure_Å": "Rh1 0.00 0.00 1.59; C2 -1.91 -1.01 1.68; H3 -1.97 -1.70 0.83; C4 -1.13 -1.53 2.74; H5 -0.65 -2.49 2.53; C6 -1.24 -1.20 4.20; H7 -0.31 -1.52 4.70; H8 -2.04 -1.80 4.65; C9 -1.47 0.30 4.41; H10 -1.19 0.59 5.44; H11 -2.54 0.53 4.31; C12 -0.67 1.13 3.43; H13 0.23 1.61 3.82; C14 -1.24 1.68 2.28; H15 -0.80 2.60 1.87; C16 -2.69 1.45 1.93; H17 -3.33 1.90 2.70; H18 -2.90 2.02 1.00; C19 -3.06 -0.03 1.75; H20 -3.04 0.05 0.09; H21 -3.82 -0.35 2.48; C22 3.67 -0.69 1.45; H23 4.68 -1.08 1.27; C24 3.34 0.74 1.38; H25 4.10 1.51 1.22; C26 2.19 0.96 2.23; H27 1.96 1.94 2.65; C28 1.79 -0.31 2.80; H29 1.41 -0.40 3.82; C30 2.71 -1.33 2.27; H31 2.87 -2.28 2.78; Rh(s) -0.64 1.66 -0.85; Rh(s) -0.16 -0.93 -0.89; Rh(s) 1.84 0.87 -0.13; Rh(s) -4.69 -0.45 0.05; Rh(s) -2.53 -0.06 -1.65; Rh(s) 2.23 -1.76 0.15; O(l) 1.00 -3.70 2.10; O(l) 4.07 3.83 1.41; O(l) -5.18 3.38 2.62"}}, "notes": ["In RPBE the reactant lies above the free molecule at this structure, so barriers and rates from that state mean little there."], "doubts": ["Some of these results are doubtful; see the notes after them."], "notes_on_the_results": {"doubts": ["Rh(cod)(Cp)* has a ring that lies on the surface, and holds its Rh by only one carbon, so it's well on the way to splitting.", "Rh(cod)(Cp)* on the clean face has a ring that lies on the slab, and holds its Rh by only one carbon, so it's well on the way to splitting."]}, "run_times": ["a search for a fragment's layers with the learned potential PET-MAD (192 atoms): 8,826 s on 16 vCPUs (AMD EPYC).", "anneals by molecular dynamics, and relaxations with a learned potential, and not DFT (146 atoms): 90 s on one shared H100.", "relaxations with a learned potential, and not DFT (146 atoms): 2 s on one shared H100.", "rev-vdW-DF2 relaxation of a slab in our DFT code, 4 runs (146 atoms): 480 to 1,630 s each on 16 vCPUs (AMD EPYC, Intel Xeon).", "rev-vdW-DF2 single point on a slab in our DFT code, with a search for lower electronic states, 4 runs (146 to 177 atoms): 110 to 847 s each on 16 vCPUs (AMD EPYC, Intel Xeon).", "a search for a fragment's poses with the learned potential PET-MAD (151 atoms): 1,930 s on 16 vCPUs (Intel Xeon).", "a search for a step's saddles with the learned potential PET-MAD, 4 runs (151 to 177 atoms): 1,705 to 2,792 s each on 16 vCPUs (AMD EPYC, Intel Xeon).", "a search for a fragment's poses among spectators with the learned potential PET-MAD (177 atoms): 2,017 s on 16 vCPUs (AMD EPYC).", "rev-vdW-DF2 search for a saddle and its ends in our DFT code, with the learned potential PET-MAD choosing the steps, 3 runs (177 atoms): 2,552 to 8,498 s each on 16 vCPUs (Intel Xeon).", "r²SCAN+rVV10 single point on a slab in our DFT code, with a search for lower electronic states, 2 runs (146 to 177 atoms): 307 to 312 s each on 16 vCPUs (AMD EPYC).", "optB88-vdW single point on a slab in our DFT code, with a search for lower electronic states, 2 runs (146 to 177 atoms): 122 to 131 s each on 16 vCPUs (AMD EPYC).", "RPBE single point on a slab in our DFT code, with a search for lower electronic states, 2 runs (146 to 177 atoms): 162 to 243 s each on 16 vCPUs (Intel Xeon).", "rev-vdW-DF2 force constants of an adsorbate by finite differences in our DFT code, 6 runs (177 atoms): 1,322 to 3,982 s each on 16 vCPUs (AMD EPYC, Intel Xeon)."]}